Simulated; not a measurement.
{"formula": "Zn3Al2", "space_group": "R-3m", "property": "optical response and colour of a metal", "method": {"name": "r²SCAN", "program": "dft", "known_error": "In our tests on 21 metals, its reflectance near 633 nm missed the measured one by 4 percentage points in the median, but by 19 to 28 in copper, TiN and AuAl₂, and in an earlier test by 38 in VN."}, "notes": ["The spectrum is that of independent particles, without local fields or spin–orbit coupling. The free electrons' damping isn't calculated, but taken as 0.1 eV. The transitions between bands are smeared by 0.1 eV, and their lifetimes, which would smooth peaks and dips, are left out.", "A reflectance is a flat surface's at normal incidence, and the colour is that of its mirror reflection in daylight. They and ε are means over polarisations. The film is free-standing and has that mean ε, and the sunlight is AM1.5G. The sphere is far smaller than the wavelength, and a value for a range is a mean over photon energy. The dip is the lowest clear local minimum from 390 to 750 nm, and its place is only rough.", "The lowest plasmon is taken as the first energy at which ε₁ rises through zero with an ε₂ under 2, or under 5 if that zero is sharp. The strongest peak of energy loss can lie far higher. Over 8 eV ε₁ often grazes zero, so the plasmon can be many eV wide, and another zero could have counted. Its energy hasn't been tested against measurement."], "structure": {"cell": {"a": 2.852, "c": 32.15}, "sites": [["Zn", "3a", 0, 0, 0], ["Zn", "6c", 0, 0, 0.199], ["Al", "6c", 0, 0, 0.4003]], "relaxed_in": "r²SCAN", "starting_structure": "a calculated one from the Alexandria database"}, "values": {"unscreened_plasma_energy_of_free_electrons_eV": 9.7, "least_unscreened_plasma_energy_over_polarisations_eV": 9.0, "polarisation_of_plasmon_and_onset": "across c", "lowest_plasmon_eV": 14.04, "interband_onset_eV": null, "reflectance_percent": {"450 nm": 84, "550 nm": 78, "633 nm": 81, "650 nm": 82}, "permittivity_at_633_nm": {"ε1": -32, "ε2": 26}, "dip_in_reflectance": {"wavelength_nm": 560, "reflectance_percent": 78}, "interband_ε2": {"0.5 eV": 104, "0.75 eV": 120, "1 eV": 74, "1.25 eV": 44, "1.5 eV": 28, "2 eV": 24, "3 eV": 11, "5 eV": 1.7}, "plasmonic_quality_−ε1/ε2_at_633_nm": 1.2, "colour_CIELAB": {"L*": 91, "a*": 2, "b*": -4, "C*": 4}, "sunlight_absorbed_by_an_opaque_piece_percent": 14, "daylight_through_a_10_nm_film_percent": 10, "width_of_hyperbolic_range_eV": 0.0, "absorption_of_a_small_sphere_in_water_um2_per_um3": {"400 to 700 nm": 4.9, "700 to 1350 nm": 1.1}, "mean_interband_ε2_from_800_to_2500_nm": 73}, "ground_state": {"method": "r²SCAN", "program": "dft", "energy_above_hull_meV_per_atom": 28, "magnetic_order": "none"}, "notes_on_the_results": {"notes": ["The free electrons' plasma energy is 9.70 eV (10.0 across c and 9.0 along c). The plasmon is given for light polarised across c, where the crystal conducts best. With the transitions between bands, the lowest plasmon lies at 14.04 eV, where that polarisation's ε₁ rises through zero and ε₂, with the free electrons' part, is 0.44.", "For light polarised across c, the ε₂ of the transitions between bands is already over 1 at 0.3 eV, the lowest energy that is looked at, so no onset is given. A clear window, in which it stays under 1 just above the plasmon, is looked for only where the plasmon lies under 5 eV.", "At 633 nm, depending on the polarisation, it reflects 83% across c and 77% along c, a contrast of 6 points.", "The absorption of a small sphere of it in water has no strong, clear peak between 0.5 and 5 eV, but rises to 38 μm² per μm³ by 5 eV. The sphere's plasmon needs ε₁ near −3.5 and a small ε₂."]}, "run_times": {"this_property": ["r²SCAN single point with independent-particle optics (5 atoms, 1,024 k-points, 47 bands, k·p interpolation between the k-points): 21 s on 4 vCPUs (AMD EPYC)."]}}